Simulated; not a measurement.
{"formula": "LaScTeO6", "space_group": "P-31c", "property": "electronic permittivity and Born charges", "method": {"name": "HSE06 perturbation theory, with the ions held, on the structure from r²SCAN", "program": "dft", "known_error": "In our tests of HSE06 on 19 crystals without moments, the electronic permittivity was typically 2% from the measured one, and at worst 35% too low."}, "notes": ["The indices and the reflectance, at normal incidence, hold well below the gap and above the vibrations, and the polarisability is by Clausius and Mossotti's relation. A single permittivity is a mean over directions, and the single index and the reflectance follow from the mean electronic permittivity. The principal indices are listed lowest first, and the birefringence is their spread.", "Tensors have x along a and y in the plane of a and b, and a Born tensor is that of the atom at its site's listed position, with a row for each direction of the field.", "The structure's stability wasn't tested in HSE06.", "The values leave out spin–orbit coupling.", "The remaining notes are on the crystal's structure and ground state.", "The gap in r²SCAN is typically 20 to 30% too narrow, by our tests."], "structure": {"cell": {"a": 5.348, "c": 10.247}, "sites": [["La", "2b", 0, 0, 0], ["Sc", "2c", "1/3", "2/3", 0.25], ["Te", "2d", "2/3", "1/3", 0.25], ["O", "12i", 0.0249, 0.3809, 0.6437]], "relaxed_in": "r²SCAN", "starting_structure": "a calculated one from the Alexandria database"}, "values": {"electronic_permittivity": 3.54, "refractive_index": 1.88, "principal_refractive_indices": [1.821, 1.911, 1.911], "birefringence": 0.089, "reflectance_below_the_gap": 0.094, "electronic_polarisability_Å3_per_formula_unit": 13.9, "electronic_permittivity_tensor": [[3.65, 0, 0], [0, 3.65, 0], [0, 0, 3.32]], "born_charges_e": [{"site": "La", "mean": 4.42, "tensor": [[4.16, -0.19, 0], [0.19, 4.16, 0], [0, 0, 4.93]]}, {"site": "Sc", "mean": 3.58, "tensor": [[4.12, 0, 0], [0, 4.12, 0], [0, 0, 2.5]]}, {"site": "Te", "mean": 5.1, "tensor": [[5.47, 0, 0], [0, 5.47, 0], [0, 0, 4.36]]}, {"site": "O", "mean": -2.18, "tensor": [[-2.31, -0.22, 0.31], [-0.19, -2.27, -0.73], [0.29, -0.77, -1.97]]}]}, "ground_state": {"method": "r²SCAN", "program": "dft", "energy_above_hull_meV_per_atom": 7, "magnetic_order": "none"}, "run_times": {"this_property": ["HSE06 single point (18 atoms, 12 k-points): 9 s on 16 vCPUs (AMD EPYC).", "HSE06 DFPT permittivity and Born charges with their ground state (18 atoms, 12 k-points, further k-points of its own for the field's response): 52 s on 16 vCPUs (AMD EPYC).", "Together these used 16 vCPU-minutes."]}}